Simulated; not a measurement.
{"formula": "Li2NiGe3O8", "space_group": "P4_332", "property": "Bader charges", "method": {"name": "r²SCAN+U (U = 2.4 eV on Ni), with Bader's analysis of the density", "program": "our DFT code", "known_error": "In our tests on over 100 crystals, our DFT code's and VASP's mean charges of an element differed by 0.01 e in the median, and by about 0.3 e at most, in perchlorates, where our DFT code's match a calculation with all the electrons."}, "notes": ["A Bader charge is not an oxidation state: in a salt it's usually smaller, and in an alloy it also counts how the atoms share the space.", "Our own script averages the atoms' charges, and gives any maximum of the density on a bond between two like atoms of a non-metal or metalloid to those atoms.", "The remaining notes are on the crystal's structure and ground state.", "In our tests on oxides of divalent Mn or Ni, the gap in r²SCAN with a U was mostly too narrow, by up to 1.8 eV.", "r²SCAN+U can choose the wrong magnetic order, or give one to a crystal that really has none."], "caution": "The crystal's structure or ground state is in some doubt; see the notes after the results.", "structure": {"cell": {"a": 8.189}, "sites": [["Li", "8c", 0.5034, 0.5034, 0.5034], ["Ni", "4a", 0.125, 0.125, 0.125], ["Ge", "12d", 0.125, 0.6222, 0.6278], ["O", "8c", 0.3659, 0.3659, 0.3659], ["O", "24e", 0.1, 0.8731, 0.1063]], "relaxed_in": "r²SCAN+U (U = 2.4 eV on Ni)", "starting_structure": "a measured one from the Crystallography Open Database"}, "values": {"mean_charges_e": {"Li": 0.9, "Ni": 1.3, "Ge": 2.5, "O": -1.33}, "mean_basin_volumes_Å3": {"Li": 3.1, "Ni": 9.0, "Ge": 6.1, "O": 13.0}}, "ground_state": {"method": "r²SCAN+U", "program": "our DFT code", "energy_above_hull_meV_per_atom": 0, "magnetic_order": "ferromagnetic", "kind_of_order_is_decided_in_this_method": false}, "notes_on_the_results": {"notes": ["The remaining notes are on the crystal's structure and ground state.", "The magnetic order is undecided, since the lowest states are too close to rank with confidence.", "The gap depends on the order: in r²SCAN+U and on the same k-points, another state, with opposed spins and no net moment, has a gap that is 0.05 eV wider."]}, "run_times": {"this_property": ["Our DFT code, r²SCAN+U single point with Bader charges (56 atoms, 5×5×5 k-mesh, spin-polarised): 1.8 min on 16 vCPUs (AMD EPYC)."]}}